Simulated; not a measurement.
{"formula": "Ba3InSi", "space_group": "C2/m", "property": "relaxed structure and formation energy", "method": {"name": "r²SCAN", "program": "dft", "known_error": "On alloys and other crystals with few anions or none in our tests, it missed measured formation enthalpies by 0.05 eV per atom and volumes by 1.5% on average. Its competing phases and elements may have used any of our builds. Put on one zero, their energies agreed within 0.13 meV per atom in nine of ten, but about one magnetic run in fifty ended in another state."}, "notes": ["A learned potential took the relaxation's first steps, and DFT finished it. No distortion of lower symmetry was looked for, except any that an order of spins or orbitals brings, so the crystal may be unstable against one.", "The hull is built from a list of measured and predicted phases of these elements, in the same method. Most of those were relaxed by a learned potential and then loosely by DFT, which in a few left the potential's cell as it was.", "The states at the Fermi level are averaged over about 0.1 eV.", "A label such as Ba1 counts that element's sites, in the structure's order.", "The formation energy is relative to bcc Ba, tetragonal In and diamond Si.", "Our list of phases has no other structure of this formula, so none was compared."], "caution": "Some of these results are doubtful; see the notes after them.", "values": {"formation_energy_eV_per_atom": -0.399, "energy_above_hull_meV_per_atom": 102, "cohesive_energy_eV_per_atom": 3.03, "band_gap_eV": 0.0, "states_at_fermi_level_per_eV_per_atom": 0.53, "unenhanced_sommerfeld_coefficient_mJ_per_K2_per_mol_of_atoms": 1.25, "density_g_per_cm3": 4.48, "volume_Å3_per_atom": 41.17, "magnetic_order": "ferromagnetic", "kind_of_order_is_decided_in_this_method": false, "net_moment_μB_per_formula_unit": 0.16, "dimensions_of_bonding": 3, "is_polar": false, "nearest_neighbours_Å": {"Si–Si": 2.54, "Ba–Si": 3.35, "Ba–In": 3.59}, "neighbours": {"Ba1": "4 In (2 at 3.60 and 2 at 3.75 Å), 9 Ba at 3.99 to 4.65 Å and 1 Si at 4.10 Å", "Ba2": "3 Si (2 at 3.43 and 1 at 3.51 Å), 3 In (2 at 3.73 and 1 at 3.84 Å) and 8 Ba (2 at 4.02, 2 at 4.23 and 4 at 4.50 Å)", "Ba3": "3 Si (2 at 3.35 and 1 at 3.36 Å), 1 In at 3.59 Å and 9 Ba at 4.02 to 4.65 Å", "In": "8 Ba at 3.59 to 3.84 Å", "Si": "2 Si at 2.54 Å (113° apart) and 7 Ba (6 at 3.35 to 3.51 and 1 at 4.10 Å)"}, "lowest_mixture_of_other_formulas": [{"formula": "Ba2Si", "space_group": "Pnma", "share_of_atoms": 0.6, "formation_energy_eV_per_atom": -0.448, "structure_is_from": "the Materials Project"}, {"formula": "BaIn", "space_group": "Cmcm", "share_of_atoms": 0.4, "formation_energy_eV_per_atom": -0.579, "structure_is_from": "the Materials Project"}], "energy_above_that_mixture_meV_per_atom": 102}, "structure": {"cell": {"a": 19.426, "b": 4.231, "c": 10.059, "beta": 95.29}, "sites": [["Ba", "4i", 0.0501, 0, 0.1822], ["Ba", "4i", 0.2448, 0, 0.802], ["Ba", "4i", 0.3931, 0, 0.4345], ["In", "4i", 0.3949, 0, 0.0778], ["Si", "4i", 0.2214, 0, 0.4519]], "relaxed_in": "r²SCAN", "before_relaxation": {"source": "a calculated one from the Alexandria database", "space_group": "C2/m", "cell": {"a": 19.821, "b": 4.152, "c": 10.164, "beta": 93.93}, "sites": [["Ba", "4i", 0.0482, 0, 0.1817], ["Ba", "4i", 0.2482, 0, 0.8011], ["Ba", "4i", 0.3926, 0, 0.4323], ["In", "4i", 0.3929, 0, 0.0767], ["Si", "4i", 0.2224, 0, 0.4539]]}}, "notes_on_the_results": {"notes": ["A rougher run with slight opposed spins ended close enough in energy to parallel spins that those may not be the lowest, so the kind of order isn't decided.", "DFT often gives a metal weak moments that the real one lacks, so this one's may not be real."]}, "run_times": {"relaxation_and_ground_state": ["The learned potential PET-MAD, first guess at the structure, which DFT may not use (10 atoms): 13 s on 4 vCPUs (AMD EPYC).", "r²SCAN single point, 2 runs (10 atoms): 14 s (108 k-points, light settings) and 26 s (24 k-points, spin-polarised) on 4 vCPUs (AMD EPYC).", "r²SCAN single point, 10 runs (spin-polarised, light settings): from 11 s (10 atoms, 144 k-points) to 59 s (20 atoms, 72 k-points) on 16 vCPUs (AMD EPYC), summing to 4.7 min.", "r²SCAN relaxation, 4 runs (10 atoms): from 14 s (240 k-points, 3 steps) to 97 s (108 k-points, spin-polarised, 12 steps) on 16 vCPUs (AMD EPYC), summing to 3.2 min.", "r²SCAN single point with band energies (10 atoms, 240 k-points, bands at 177 k-points, spin-polarised): 64 s on 16 vCPUs (AMD EPYC).", "Together these used 2.5 vCPU-hours."]}}